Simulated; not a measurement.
{"fragment": "Si(CH3)(CHCH2)", "formula": "SiC3H6", "face": "θ-CuAl₂(101)", "about": "Part of a network of reactions for the thermal atomic layer deposition of CuAl2 on itself. The slab was cut from the crystal at rev-vdW-DF2's lattice (a = 6.044, c = 4.870 Å), and is 6.3 Å thick, with its lowest 42% of atoms held and Al and Cu outermost. In rev-vdW-DF2 its surface energy is 20% above that of the lowest face that was tried, (001), at chemical potentials midway between those of the film's equilibria with its two neighbouring solids. In rev-vdW-DF2's tests of this slab with Cl, CO and an adatom, a finer k-mesh than the energies' moved an energy of adsorption by up to 0.03 eV (2.5%), a wider cell (where the site was the same) by 0.01 eV (1.1%), and more held layers by 0.11 eV (10.4%), where the percentages are of those energies' mean size. By rev-vdW-DF2's static energies this ending would take up more Al even at the film's Al-poor limit, so a lone fragment here binds to a face that would probably be partly covered. The film is taken to be this form of the crystal, though it may grow in another, or be amorphous.", "method": "Plane-wave PAW DFT. rev-vdW-DF2 made the structures and vibrations, from starts that learned potentials proposed, and r²SCAN+rVV10, optB88-vdW and RPBE are single points on those structures. optB88-vdW is close kin to rev-vdW-DF2, so their agreement shows little, and RPBE has no dispersion, so it binds large fragments too weakly. A star marks what is adsorbed. Each fragment is alone in its cell on a clean face, where a film that grows is crowded and rough. Energies are electronic, with no zero-point energy unless they say so. The slab is Al48Cu24, with its lowest 30 atoms held, in a cell of 1.41 nm² by 22.5 Å, with a dipole correction. Its k-mesh is 2×2 shifted for structures and 3×3 shifted for energies, which are extrapolated from a Gaussian smearing of 0.2 eV. Each energy had a search for lower electronic states. rev-vdW-DF2's also tested for a magnet, and the other methods have spin only where it found one. Free molecules and solids were relaxed in rev-vdW-DF2 too, in cells and meshes of their own, and each method has one cutoff for them and the slab. Atoms count as bonded within 1.22 times the sum of their covalent radii plus 0.1 Å, and hollows of different stacking aren't told apart. Wavenumbers are with the slab held still, so by the reduced mass the stretch of a bond to one of its atoms is too low, by up to about half where that atom is much the lighter.", "search": "The learned potential PET-MAD relaxed 112 starts, which were made by docking it at random sites. It then tried 64 changes to the lowest. Another learned potential relaxed 144 more starts. DFT relaxed 5 of the proposed structures.", "known_errors": ["Against 9 binding energies of H, O and small molecules on Ru, Rh and Ir, derived from measurements, the mean absolute error was 0.33 eV (29% of the mean size) in rev-vdW-DF2, 0.49 (43%) in r²SCAN+rVV10, 0.33 (29%) in optB88-vdW and 0.29 (25%) in RPBE. In rev-vdW-DF2, all of them were too strong. RPBE's error is mostly that of NH₃ and two alkanes, which it binds too weakly or not at all. In rev-vdW-DF2, 7 differences between them of over 0.2 eV (0.61 on average) were 25% off, and 100% had the right sign. So rev-vdW-DF2 missed our pass mark (0.2 eV and 25%, with differences under 50% off and 85% right in sign). Trends between faces are barely tested. No measured case had a halogen, a precursor or a large ligand, or was on Mo or a compound.", "A random 75 early fragments were searched again, about three times as hard and from another seed. In rev-vdW-DF2 that found a state over 0.1 eV lower (3% of a mean formation energy) in 6 of them, by at most 0.8 eV. The larger ones among them had had about 50 to 65 starts on PET-MAD, where later ones have 112."], "first_starts_that_became_something_else_on_PET-MAD": {"cyclo[CH2CHSi(CH3)]*": 1}, "formation_energy_eV": {"reaction": "3 CH4(g) + SiH4(g) → Si(CH3)(CHCH2)* + 5 H2(g)", "rev-vdW-DF2": 2.28, "r²SCAN+rVV10": 2.41, "optB88-vdW": 2.32, "RPBE": 3.46, "range": "1.18 eV, 45% of their mean size (0.13 eV without RPBE)", "signs": "agree"}, "in_rev-vdW-DF2": {"bonded": "C to 1 Al and 1 Cu; C to 1 Al; Si to 1 Al and 1 Cu", "bonds_to_the_slab_Å": {"C1–Al(s)": [2.11], "C1–Cu(s)": [2.35], "C4–Al(s)": [2.01], "Si6–Cu(s)": [2.31], "Si6–Al(s)": [2.52]}, "own_bonds_Å": {"C1–C4": 1.54, "C4–Si6": 1.89, "Si6–C7": 1.89}, "bader_charge_e": -1.5, "bader_charges_e": {"C1": -0.62, "C4": -1.33, "Si6": 1.13, "C7": -0.71}, "work_function_eV": {"clean": 4.6, "with_it": 4.24}, "d_band_centre_of_the_bonded_atoms_when_clean_eV": -3.3, "largest_move_of_a_slab_atom_Å": 0.9, "poses_and_their_eV_above_it_on_the_structures_mesh": [["C to 1 Al and 1 Cu; C to 1 Al; Si to 1 Al and 1 Cu", 0.0], ["C to 1 Al (×2); Si to 2 Al and 1 Cu", 0.01], ["C to 1 Al and 1 Cu; C to 1 Al; Si to 4 Al and 1 Cu", 0.05], ["C to 1 Al and 1 Cu; C to 1 Al; Si to 2 Al and 1 Cu", 0.06], ["C to 1 Al; C to 1 Cu; Si to 1 Al and 1 Cu", 0.08]], "structure_Å": "C1 0.00 0.00 1.37; H2 -0.77 -0.79 1.61; H3 0.82 -0.25 2.07; C4 -0.64 1.39 1.56; H5 -1.20 1.49 2.51; Si6 0.72 2.70 1.50; C7 1.47 2.96 3.21; H8 1.81 2.00 3.63; H9 0.71 3.38 3.90; H10 2.32 3.65 3.18; Al(s) 1.02 0.26 -0.45; Cu(s) -0.92 -1.36 -0.30; Al(s) -1.86 1.64 -0.01; Cu(s) 2.13 2.57 -0.33; Al(s) 0.62 4.68 -0.05"}, "notes_on_the_results": {"doubts": ["It moves an atom of the slab by 0.9 Å, so it doesn't simply lie on the face as that was cut."]}, "run_times": ["a search for a fragment's poses with the learned potential PET-MAD (82 atoms): 432 s on 16 vCPUs (AMD EPYC).", "relaxations with a learned potential, and not DFT (82 atoms): 27 s on one shared H100.", "rev-vdW-DF2 relaxation of a slab, 6 runs (72 to 82 atoms): 53 to 264 s each on 16 vCPUs (AMD EPYC, Intel Xeon).", "rev-vdW-DF2 single point on a slab, with a search for lower electronic states, 4 runs (72 to 82 atoms): 18 to 399 s each on 16 vCPUs (AMD EPYC, Intel Xeon).", "r²SCAN+rVV10 single point on a slab, with a search for lower electronic states, 2 runs (72 to 82 atoms): 152 to 252 s each on 16 vCPUs (Intel Xeon).", "optB88-vdW single point on a slab, with a search for lower electronic states, 2 runs (72 to 82 atoms): 28 to 150 s each on 16 vCPUs (AMD EPYC, Intel Xeon).", "RPBE single point on a slab, with a search for lower electronic states, 2 runs (72 to 82 atoms): 21 to 73 s each on 16 vCPUs (AMD EPYC, Intel Xeon).", "rev-vdW-DF2 force constants of an adsorbate by finite differences in the DFT code, 2 runs (82 atoms): 383 to 542 s each on 16 vCPUs (AMD EPYC, Intel Xeon)."]}